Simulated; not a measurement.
{"formula": "Pd8SbSe2", "space_group": "C2/m", "property": "relaxed structure and formation energy", "method": {"name": "r²SCAN", "program": "dft", "known_error": "On compounds other than oxides and halides in our tests, it missed measured formation enthalpies by 0.06 eV per atom and volumes by 1.6% on average. Its competing phases and elements may have used any of our builds. Put on one zero, their energies agreed within 0.13 meV per atom in nine of ten, but about one magnetic run in fifty ended in another state."}, "notes": ["A learned potential took the relaxation's first steps, and DFT finished it. No distortion of lower symmetry was looked for, except any that an order of spins or orbitals brings, so the crystal may be unstable against one.", "The values with spin–orbit coupling rest on a further run, with no atom moved. All the others leave it out.", "The hull is built from a list of measured and predicted phases of these elements, in the same method. Most of those were relaxed by a learned potential and then loosely by DFT, which in a few left the potential's cell as it was.", "In our tests the cohesive energies of 22 transition metals missed by 0.4 eV per atom on average, and a compound carries its elements' errors in proportion.", "The states at the Fermi level are averaged over about 0.1 eV.", "A label such as Pd1 counts that element's sites, in the structure's order.", "The formation energy is relative to fcc Pd (ferromagnetic in r²SCAN, unlike the real metal; the moments lower that metal by about 10 meV per Pd atom), rhombohedral Sb and trigonal Se.", "Our list of phases has no other structure of this formula, so none was compared."], "structure": {"cell": {"a": 14.956, "b": 4.078, "c": 6.249, "beta": 109.43}, "sites": [["Pd", "4i", 0.0908, 0, 0.46], ["Pd", "4i", 0.1808, 0, 0.9434], ["Pd", "4i", 0.3635, 0, 0.7966], ["Pd", "4i", 0.4593, 0, 0.2615], ["Sb", "2a", 0, 0, 0], ["Se", "4i", 0.3092, 0, 0.3437]], "relaxed_in": "r²SCAN", "before_relaxation": {"source": "a calculated one from the Alexandria database", "space_group": "C2/m", "cell": {"a": 14.911, "b": 4.14, "c": 6.26, "beta": 108.42}, "sites": [["Pd", "4i", 0.0908, 0, 0.4568], ["Pd", "4i", 0.1805, 0, 0.935], ["Pd", "4i", 0.3566, 0, 0.7925], ["Pd", "4i", 0.4607, 0, 0.2586], ["Sb", "2a", 0, 0, 0], ["Se", "4i", 0.3081, 0, 0.3448]]}}, "values": {"formation_energy_eV_per_atom": -0.262, "energy_above_hull_meV_per_atom": 59, "cohesive_energy_eV_per_atom": 3.93, "band_gap_eV": 0.0, "states_at_fermi_level_per_eV_per_atom": 0.44, "unenhanced_sommerfeld_coefficient_mJ_per_K2_per_mol_of_atoms": 1.04, "density_g_per_cm3": 10.45, "volume_Å3_per_atom": 16.34, "magnetic_order": "none", "formation_energy_with_spin_orbit_eV_per_atom": -0.255, "band_gap_with_spin_orbit_eV": 0.0, "states_at_fermi_level_with_spin_orbit_per_eV_per_atom": 0.45, "dimensions_of_bonding": 3, "is_polar": false, "nearest_neighbours_Å": {"Pd–Se": 2.46, "Pd–Sb": 2.74}, "neighbours": {"Pd1": "2 Se at 2.58 Å, 1 Sb at 2.74 Å and 8 Pd at 2.82 to 2.93 Å", "Pd2": "3 Se (1 at 2.60 and 2 at 2.75 Å), 8 Pd at 2.82 to 3.16 Å and 1 Sb at 2.84 Å", "Pd3": "3 Se (1 at 2.67 and 2 at 3.18 Å), 7 Pd (6 at 2.78 to 2.82 and 1 at 3.16 Å) and 2 Sb at 2.87 Å [1 more Se at 3.77 Å]", "Pd4": "1 Se at 2.46 Å, 9 Pd at 2.78 to 2.93 Å and 2 Sb at 2.80 Å", "Sb": "12 Pd at 2.74 to 2.87 Å [cuboctahedron]", "Se": "9 Pd (7 at 2.46 to 2.75 and 2 at 3.18 Å)"}, "lowest_mixture_of_other_formulas": [{"formula": "Pd5Sb", "space_group": "C2/m", "share_of_atoms": 0.545, "formation_energy_eV_per_atom": -0.315, "structure_is_by_analogy": true}, {"formula": "Pd7Se4", "space_group": "P2_12_12", "share_of_atoms": 0.297, "formation_energy_eV_per_atom": -0.302, "structure_is_from": "the Materials Project"}, {"formula": "Pd17Se15", "space_group": "Pm-3m", "share_of_atoms": 0.157, "formation_energy_eV_per_atom": -0.375, "structure_is_from": "the Materials Project"}], "energy_above_that_mixture_meV_per_atom": 59}, "notes_on_the_results": {"notes": ["Through its 2 Se, Pd1 shares edges with 2 Pd, and corners with 12 Pd (Pd–Se–Pd 65 to 158°). Through their 3 Se, Pd2 and Pd3 each share edges with 4 Pd, and corners with 16 Pd (Pd–Se–Pd 57 to 158°). Through its 1 Se, Pd4 shares corners with 8 Pd (Pd–Se–Pd 67 to 131°). That count leaves out Sb.", "No lower state came from starting with parallel spins."]}, "run_times": {"relaxation_and_ground_state": ["The learned potential PET-MAD, first guess at the structure, which DFT may not use (11 atoms): 11 s on 4 vCPUs (Intel Xeon).", "r²SCAN single point, 2 runs (11 atoms): 25 s (200 k-points, light settings) and 27 s (48 k-points, spin-polarised) on 4 vCPUs (Intel Xeon).", "r²SCAN single point, 3 runs (11 atoms): from 8 s (512 k-points) to 15 s (200 k-points, spin-polarised, light settings) on 16 vCPUs, summing to 34 s.", "r²SCAN relaxation (11 atoms, 243 k-points, 7 steps): 12 s on 16 vCPUs (AMD EPYC).", "r²SCAN single point with band energies (11 atoms, 288 k-points, bands at 372 k-points): 52 s on 16 vCPUs (Intel Xeon).", "r²SCAN single point with density of states (11 atoms, 135 k-points, 1,080-point k-mesh for the density of states): 16 s on 16 vCPUs (Intel Xeon).", "r²SCAN+SOC single point with density of states (11 atoms, 135 k-points, 1,080-point k-mesh for the density of states): 41 s on 16 vCPUs (AMD EPYC).", "Together these used 46 vCPU-minutes."]}}